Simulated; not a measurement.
{"material": "amorphous Nb₀.₉Sm₀.₁O₁.₇₅N₀.₄₄ on monolayer WSe₂", "family": "amorphous insulators on monolayer channels", "design": {"channel": "WSe2", "host": "Nb", "guest": "Sm", "share": 0.1, "nitrogen": 0.2}, "what": "one periodic stack of amorphous Nb₀.₉Sm₀.₁O₁.₇₅N₀.₄₄ and monolayer WSe₂, with two interfaces", "formula": "Nb34Sm4W12H8N18O68Se24", "method": "A stack is periodic, with one perfect trigonal prismatic sheet of 12 formula units between the two faces of a film of the insulator. The film was melted and quenched alone by the learned potential PET-MAD, with every mass set to 25 u, and four hydrogens on each face, which extra anions balance (two H₂O in an oxide). Restraints kept it within 21 Å, the anions apart, and each hydrogen on an anion near its face. That potential, with D3's dispersion, laid the sheet on the film and set the stack's height. Then r²SCAN+rVV10 relaxed its atoms for up to about eight steps at Γ, and r²SCAN at one other k-point lined up the sheet and the film's middle by the potentials at their atoms. The insulator's edges are medians over 5 cells of the glass alone, which PET-MAD quenched and r²SCAN relaxed. They are from PBE0 with 1/ε∞ of exact exchange, in one snapshot of PET-MAD's zero-point and 300 K vibrations. The sheet is cut from the 2H crystal, as r²SCAN+rVV10 relaxes that. Its edges are the free sheet's in HSE06, each moved as spin–orbit coupling moves r²SCAN's. The code is our DFT code, but for the crystal, the spin–orbit shifts and the glass's ε∞, which are VASP's.", "check_against_measurements": {"summary": "This method failed its check, against 20 barriers for holes by photoemission on MoS₂ and WS₂ of one or more layers. A change of insulator was 1.31 eV off (root mean square), where 0.5 was allowed and predicting no change gives 1.28. The values were 1.0 eV off, and the worst, one each of TiO₂ and ZnO, 2.5 eV. Three changes of channel on silica were 0.95 eV off, against 0.57. Six conduction edges by internal photoemission were from 0.4 eV too low to 1.4 eV too high. These figures are from before hydrogen was tethered to the anions in the melt. The channel's gap, which the barrier for electrons subtracts, is unchecked, as are the density, the permittivity and the bonds.", "properties": {}}, "known_limit": "Where our DFT code holds a lanthanide's 4f shell in the core, it uses pslibrary's PAW files with an added f projector. That projector was set by agreement with VASP, so a repeat in VASP isn't wholly independent.", "caveats": ["The barriers rest on the dipoles of the film's faces, which the potential and the assumed amount of hydrogen set, and the standard errors leave that out. The potential feels no long-range field, and nothing keeps a film unpolarised. So a stack's barriers are for the film's middle, between faces whose own can differ by 2 eV. An insulator that is grown on a sheet may meet it quite differently, and its screening of the sheet's gap isn't included.", "A stack has a gap if r²SCAN gives it over 0.3 eV at its one k-point. The others are averaged in, and the mean is unsound if they are the majority.", "The learned potential treated Sm as Y. DFT has Sm with its 4f shell in the core, so the edges leave out any 4f levels.", "By our own rule, a cell is partly crystallised if its cations' strongest Bragg peak is over half a perfect crystal's. Glassy ones have 0.15 to 0.4 of it, and some lie between.", "The hybrid's gaps of these glasses can miss those of real films by about 2 eV either way. Silica's is 9.9 eV against a measured 8.9 (Afanas'ev and Stesmans, 2000).", "The quick quench leaves defects in some films, such as molecules of water, or silicon with under four anions."], "this_stack": {"electron_barrier_ev": 0.26, "hole_barrier_ev": 1.917, "r2scan_gap_at_one_k_point_ev": 0.108}, "mean_of_all_stacks": {"electron_barrier_ev": -0.535, "hole_barrier_ev": 2.703, "percent_with_a_gap": 93.75}, "partly_crystallised": false, "strongest_bragg_peak_of_the_cations": 0.262, "closest_pair_across_without_hydrogen": {"atoms": "Se–O", "angstrom": 3.04}, "hydrogens_on_no_anion": 0, "oxygens_with_two_or_more_hydrogens": 1, "quench_ps": 14.1, "structure_from_learned_potential": {"lattice_angstrom": [[11.424, 0.0, 0.0], [-5.712, 9.894, 0.0], [0.0, 0.0, 27.737]], "sites_fractional": [["W", 0.1687, 0.6761, 0.0555], ["Se", 0.8331, 0.3413, 0.9957], ["Se", 0.8337, 0.3411, 0.1158], ["W", 0.3341, 0.0084, 0.0557], ["Se", 0.0007, 0.6745, 0.9968], ["Se", 0.0008, 0.6747, 0.1156], ["W", 0.1672, 0.1751, 0.0558], ["Se", 0.8336, 0.8421, 0.9969], ["Se", 0.8338, 0.8419, 0.116], ["W", 0.3342, 0.5084, 0.0554], ["Se", 0.0003, 0.1744, 0.9959], ["Se", 0.0009, 0.1759, 0.1158], ["W", 0.5006, 0.842, 0.0558], ["Se", 0.1673, 0.5082, 0.9956], ["Se", 0.1668, 0.5088, 0.1143], ["W", 0.5, 0.3413, 0.0558], ["Se", 0.1668, 0.0079, 0.996], ["Se", 0.1676, 0.0086, 0.1158], ["W", 0.6664, 0.6749, 0.0562], ["Se", 0.3339, 0.3413, 0.9956], ["Se", 0.3335, 0.3421, 0.1156], ["W", 0.8336, 0.009, 0.0562], ["Se", 0.5011, 0.6753, 0.9958], ["Se", 0.4994, 0.6747, 0.1158], ["W", 0.667, 0.1747, 0.0558], ["Se", 0.3347, 0.8422, 0.9955], ["Se", 0.3341, 0.842, 0.1158], ["W", 0.8329, 0.507, 0.056], ["Se", 0.5007, 0.1752, 0.9956], ["Se", 0.5004, 0.175, 0.1158], ["W", 0.001, 0.8424, 0.0562], ["Se", 0.6672, 0.5087, 0.9962], ["Se", 0.6666, 0.5077, 0.1159], ["W", 0.9996, 0.341, 0.0555], ["Se", 0.6677, 0.0085, 0.9957], ["Se", 0.6666, 0.0084, 0.1161], ["O", 0.3958, 0.2866, 0.7209], ["O", 0.5026, 0.3387, 0.5592], ["O", 0.303, 0.2854, 0.6304], ["O", 0.1083, 0.2771, 0.4538], ["O", 0.0258, 0.5302, 0.4008], ["O", 0.7657, 0.9585, 0.6932], ["Sm", 0.2472, 0.9672, 0.4894], ["Nb", 0.9246, 0.826, 0.8387], ["Nb", 0.4276, 0.6026, 0.3734], ["Nb", 0.7443, 0.3075, 0.7927], ["Nb", 0.1349, 0.4105, 0.2924], ["O", 0.6869, 0.5756, 0.6002], ["O", 0.7344, 0.8146, 0.6123], ["Nb", 0.6232, 0.8843, 0.4834], ["O", 0.4433, 0.7649, 0.644], ["O", 0.9328, 0.991, 0.8377], ["Nb", 0.4399, 0.8882, 0.5982], ["O", 0.547, 0.966, 0.4521], ["N", 0.694, 0.6645, 0.7275], ["O", 0.5534, 0.0659, 0.6174], ["O", 0.9991, 0.3824, 0.6744], ["Sm", 0.6581, 0.191, 0.4559], ["O", 0.2407, 0.0829, 0.5579], ["Nb", 0.9786, 0.2042, 0.5039], ["Nb", 0.6098, 0.6934, 0.7797], ["Nb", 0.2582, 0.0016, 0.7932], ["O", 0.9879, 0.9057, 0.5973], ["Nb", 0.0441, 0.1262, 0.3242], ["Nb", 0.7707, 0.3676, 0.6811], ["N", 0.1752, 0.3319, 0.74], ["O", 0.8841, 0.9515, 0.3392], ["O", 0.7769, 0.2167, 0.7165], ["N", 0.1932, 0.4438, 0.2245], ["Sm", 0.0807, 0.6291, 0.5314], ["O", 0.4253, 0.1524, 0.4639], ["O", 0.4402, 0.7025, 0.7534], ["Nb", 0.8756, 0.9636, 0.6387], ["O", 0.1353, 0.7564, 0.3599], ["O", 0.8942, 0.2828, 0.45], ["Nb", 0.0145, 0.3014, 0.6059], ["N", 0.1214, 0.2718, 0.5622], ["O", 0.0146, 0.7992, 0.5129], ["O", 0.9632, 0.0363, 0.5084], ["O", 0.1923, 0.1039, 0.3312], ["O", 0.1329, 0.9218, 0.8407], ["O", 0.3327, 0.3312, 0.4928], ["O", 0.7887, 0.455, 0.3472], ["N", 0.8525, 0.106, 0.6066], ["Nb", 0.9739, 0.59, 0.3387], ["O", 0.7655, 0.0851, 0.5056], ["N", 0.4641, 0.4986, 0.785], ["O", 0.6298, 0.1707, 0.376], ["O", 0.9177, 0.301, 0.548], ["O", 0.4431, 0.4983, 0.4267], ["N", 0.0215, 0.6991, 0.6069], ["Nb", 0.0841, 0.6091, 0.6537], ["O", 0.5723, 0.2649, 0.284], ["O", 0.9484, 0.7433, 0.7814], ["Nb", 0.4541, 0.3184, 0.436], ["O", 0.2777, 0.8651, 0.7592], ["N", 0.2777, 0.8652, 0.5632], ["O", 0.3908, 0.1868, 0.8085], ["Nb", 0.7107, 0.1202, 0.5716], ["O", 0.9227, 0.757, 0.8998], ["O", 0.3955, 0.5171, 0.5571], ["O", 0.7851, 0.3062, 0.6152], ["Nb", 0.3115, 0.2674, 0.5631], ["N", 0.2163, 0.7646, 0.4629], ["O", 0.6546, 0.366, 0.8314], ["O", 0.3248, 0.5294, 0.3184], ["O", 0.6154, 0.6747, 0.3523], ["O", 0.6356, 0.3769, 0.6485], ["Nb", 0.8484, 0.7055, 0.5683], ["N", 0.9102, 0.5613, 0.6902], ["O", 0.8656, 0.7422, 0.415], ["O", 0.6594, 0.1226, 0.8011], ["Nb", 0.504, 0.3504, 0.7754], ["O", 0.89, 0.7043, 0.3161], ["O", 0.0956, 0.979, 0.4433], ["N", 0.9845, 0.266, 0.3484], ["O", 0.6563, 0.2368, 0.535], ["O", 0.1767, 0.0577, 0.7489], ["N", 0.6632, 0.3579, 0.7413], ["O", 0.4774, 0.6997, 0.4832], ["O", 0.1057, 0.5169, 0.5998], ["N", 0.0492, 0.5177, 0.2975], ["O", 0.6369, 0.3759, 0.4301], ["N", 0.5771, 0.9128, 0.5548], ["Nb", 0.7026, 0.0208, 0.7437], ["O", 0.7737, 0.7594, 0.5196], ["Nb", 0.0484, 0.3677, 0.4091], ["Nb", 0.3507, 0.7979, 0.7119], ["O", 0.0474, 0.1599, 0.6656], ["O", 0.414, 0.7556, 0.3823], ["Nb", 0.1598, 0.89, 0.609], ["O", 0.7634, 0.8918, 0.4442], ["N", 0.2352, 0.8057, 0.6601], ["O", 0.2434, 0.5309, 0.4141], ["O", 0.4119, 0.9789, 0.8414], ["O", 0.2208, 0.5989, 0.7091], ["O", 0.6667, 0.8866, 0.7883], ["N", 0.1383, 0.3074, 0.3557], ["O", 0.4144, 0.516, 0.6773], ["O", 0.5248, 0.956, 0.7178], ["Nb", 0.6857, 0.3937, 0.5773], ["Nb", 0.9947, 0.297, 0.738], ["Nb", 0.3397, 0.5136, 0.4931], ["O", 0.2197, 0.0362, 0.6575], ["O", 0.9443, 0.8622, 0.6874], ["Nb", 0.3346, 0.507, 0.7331], ["Nb", 0.2165, 0.177, 0.6879], ["O", 0.1846, 0.5163, 0.5053], ["O", 0.7313, 0.7129, 0.8306], ["Nb", 0.9289, 0.8762, 0.4705], ["Nb", 0.6075, 0.302, 0.351], ["Nb", 0.2237, 0.7007, 0.4054], ["O", 0.0613, 0.211, 0.2667], ["Sm", 0.5295, 0.6329, 0.6163], ["O", 0.9041, 0.1261, 0.7659], ["O", 0.9434, 0.388, 0.7846], ["Nb", 0.808, 0.7691, 0.3568], ["N", 0.4286, 0.2762, 0.3707], ["Nb", 0.8728, 0.7031, 0.7188], ["N", 0.8376, 0.5346, 0.5441], ["H", 0.2847, 0.1627, 0.3465], ["H", 0.1906, 0.3751, 0.2008], ["H", 0.5056, 0.2644, 0.2629], ["H", 0.2236, 0.5332, 0.2077], ["H", 0.4254, 0.0226, 0.8724], ["H", 0.9262, 0.0477, 0.8117], ["H", 0.5038, 0.0231, 0.827], ["H", 0.9937, 0.7631, 0.9206]]}, "structure_after_r2scan": {"lattice_angstrom": [[11.424, 0.0, 0.0], [-5.712, 9.894, 0.0], [0.0, 0.0, 27.737]], "sites_fractional": [["W", 0.2006, 0.7085, 0.0552], ["Se", 0.8652, 0.3742, 0.9948], ["Se", 0.8655, 0.3739, 0.1155], ["W", 0.3654, 0.041, 0.055], ["Se", 0.0335, 0.7073, 0.9963], ["Se", 0.0325, 0.7076, 0.1153], ["W", 0.1988, 0.2076, 0.0549], ["Se", 0.8652, 0.8752, 0.9952], ["Se", 0.8652, 0.8743, 0.1157], ["W", 0.3658, 0.5409, 0.0547], ["Se", 0.0316, 0.2073, 0.9948], ["Se", 0.0326, 0.2081, 0.1153], ["W", 0.5324, 0.8746, 0.055], ["Se", 0.1989, 0.5411, 0.9947], ["Se", 0.1993, 0.5417, 0.1145], ["W", 0.5325, 0.3747, 0.0548], ["Se", 0.1982, 0.0405, 0.9947], ["Se", 0.199, 0.0414, 0.1153], ["W", 0.6991, 0.7077, 0.0551], ["Se", 0.3656, 0.3741, 0.9945], ["Se", 0.3657, 0.3744, 0.115], ["W", 0.8653, 0.0411, 0.0554], ["Se", 0.5328, 0.7079, 0.9947], ["Se", 0.5318, 0.7074, 0.1151], ["W", 0.699, 0.2076, 0.0551], ["Se", 0.3662, 0.8749, 0.9947], ["Se", 0.3663, 0.8751, 0.1154], ["W", 0.8648, 0.5401, 0.0553], ["Se", 0.5323, 0.2076, 0.9948], ["Se", 0.5321, 0.2079, 0.1151], ["W", 0.0318, 0.8749, 0.0553], ["Se", 0.6994, 0.5415, 0.9947], ["Se", 0.6986, 0.5408, 0.1154], ["W", 0.0319, 0.3743, 0.055], ["Se", 0.6993, 0.0411, 0.9949], ["Se", 0.6985, 0.041, 0.1154], ["O", 0.3775, 0.2956, 0.7241], ["O", 0.491, 0.3456, 0.5583], ["O", 0.2862, 0.2739, 0.6305], ["O", 0.0815, 0.2365, 0.4508], ["O", 0.0315, 0.5255, 0.3991], ["O", 0.7572, 0.9495, 0.6939], ["Sm", 0.2342, 0.9625, 0.4872], ["Nb", 0.9228, 0.8211, 0.8402], ["Nb", 0.4325, 0.5945, 0.3713], ["Nb", 0.7388, 0.2915, 0.7912], ["Nb", 0.1298, 0.404, 0.2931], ["O", 0.6803, 0.5715, 0.6037], ["O", 0.7323, 0.8101, 0.6104], ["Nb", 0.6004, 0.8783, 0.4867], ["O", 0.4391, 0.7603, 0.6476], ["O", 0.9318, 0.9857, 0.8369], ["Nb", 0.4171, 0.8839, 0.604], ["O", 0.5229, 0.9561, 0.4538], ["N", 0.6918, 0.6592, 0.7305], ["O", 0.5391, 0.0618, 0.6214], ["O", 0.9781, 0.3679, 0.6739], ["Sm", 0.6511, 0.1892, 0.4563], ["O", 0.2334, 0.0867, 0.5548], ["Nb", 0.9621, 0.1907, 0.5047], ["Nb", 0.6057, 0.6812, 0.7832], ["Nb", 0.2459, 0.9784, 0.7915], ["O", 0.9789, 0.9004, 0.5972], ["Nb", 0.0301, 0.1156, 0.3258], ["Nb", 0.7684, 0.3602, 0.6816], ["N", 0.167, 0.3236, 0.7391], ["O", 0.87, 0.9394, 0.3406], ["O", 0.7647, 0.2037, 0.7197], ["N", 0.1882, 0.424, 0.2254], ["Sm", 0.0597, 0.6111, 0.53], ["O", 0.4177, 0.1544, 0.4595], ["O", 0.4342, 0.6735, 0.7528], ["Nb", 0.8671, 0.96, 0.6396], ["O", 0.147, 0.7535, 0.3586], ["O", 0.8891, 0.2808, 0.4506], ["Nb", 0.9941, 0.2964, 0.6042], ["N", 0.0997, 0.2561, 0.5618], ["O", 0.9945, 0.7872, 0.512], ["O", 0.9365, 0.0175, 0.5102], ["O", 0.1798, 0.0927, 0.3329], ["O", 0.1316, 0.9122, 0.8432], ["O", 0.3207, 0.328, 0.4878], ["O", 0.7943, 0.466, 0.3493], ["N", 0.8371, 0.097, 0.6062], ["Nb", 0.9816, 0.5899, 0.3384], ["O", 0.7467, 0.076, 0.5063], ["N", 0.469, 0.4848, 0.7904], ["O", 0.6165, 0.1744, 0.3734], ["O", 0.9019, 0.2957, 0.5461], ["O", 0.4584, 0.5147, 0.43], ["N", 0.0082, 0.6874, 0.6068], ["Nb", 0.0754, 0.6021, 0.6548], ["O", 0.5769, 0.2891, 0.2839], ["O", 0.9528, 0.7469, 0.7817], ["Nb", 0.4556, 0.327, 0.4361], ["O", 0.2662, 0.8454, 0.7579], ["N", 0.2632, 0.8583, 0.5617], ["O", 0.3894, 0.1596, 0.8024], ["Nb", 0.6894, 0.1091, 0.5744], ["O", 0.9262, 0.7583, 0.903], ["O", 0.3579, 0.4926, 0.5558], ["O", 0.7742, 0.2954, 0.6153], ["Nb", 0.2978, 0.2677, 0.5644], ["N", 0.2102, 0.7518, 0.4616], ["O", 0.6465, 0.3526, 0.8295], ["O", 0.3172, 0.5248, 0.3183], ["O", 0.6124, 0.6546, 0.345], ["O", 0.6331, 0.3739, 0.6495], ["Nb", 0.8374, 0.7037, 0.571], ["N", 0.9078, 0.5554, 0.694], ["O", 0.8427, 0.7292, 0.4136], ["O", 0.6514, 0.1077, 0.803], ["Nb", 0.5039, 0.3356, 0.7778], ["O", 0.9063, 0.7099, 0.3144], ["O", 0.0665, 0.964, 0.4416], ["N", 0.9819, 0.264, 0.3487], ["O", 0.6349, 0.2243, 0.538], ["O", 0.166, 0.0443, 0.749], ["N", 0.6521, 0.342, 0.7398], ["O", 0.4531, 0.6919, 0.4904], ["O", 0.0997, 0.5088, 0.6004], ["N", 0.0502, 0.5156, 0.295], ["O", 0.6383, 0.3814, 0.4306], ["N", 0.555, 0.9021, 0.5583], ["Nb", 0.6883, 0.0047, 0.7464], ["O", 0.752, 0.7383, 0.5206], ["Nb", 0.0515, 0.3598, 0.4132], ["Nb", 0.3384, 0.7706, 0.7099], ["O", 0.034, 0.147, 0.6692], ["O", 0.4235, 0.7468, 0.3836], ["Nb", 0.149, 0.8781, 0.6102], ["O", 0.736, 0.8761, 0.4483], ["N", 0.2366, 0.8027, 0.6571], ["O", 0.2484, 0.5197, 0.4136], ["O", 0.4001, 0.958, 0.8416], ["O", 0.2129, 0.5815, 0.706], ["O", 0.6564, 0.8726, 0.7915], ["N", 0.1286, 0.2998, 0.356], ["O", 0.416, 0.5103, 0.6738], ["O", 0.515, 0.9366, 0.722], ["Nb", 0.6705, 0.3875, 0.5788], ["Nb", 0.9865, 0.2809, 0.7372], ["Nb", 0.3244, 0.5031, 0.4897], ["O", 0.2134, 0.031, 0.6573], ["O", 0.9373, 0.8541, 0.6864], ["Nb", 0.3464, 0.4797, 0.7328], ["Nb", 0.2027, 0.1646, 0.6908], ["O", 0.1472, 0.4725, 0.4951], ["O", 0.7325, 0.7062, 0.8343], ["Nb", 0.9036, 0.8614, 0.4714], ["Nb", 0.6096, 0.3171, 0.3513], ["Nb", 0.2276, 0.6923, 0.4051], ["O", 0.0504, 0.1927, 0.2677], ["Sm", 0.5162, 0.6319, 0.6095], ["O", 0.8971, 0.1126, 0.7667], ["O", 0.9365, 0.374, 0.7837], ["Nb", 0.8042, 0.7561, 0.3528], ["N", 0.4331, 0.2989, 0.3699], ["Nb", 0.8708, 0.699, 0.7201], ["N", 0.8203, 0.5248, 0.5456], ["H", 0.2692, 0.155, 0.347], ["H", 0.1864, 0.3516, 0.204], ["H", 0.5023, 0.2692, 0.263], ["H", 0.2264, 0.5139, 0.2081], ["H", 0.3999, 0.9902, 0.8737], ["H", 0.9241, 0.0391, 0.8092], ["H", 0.4941, 0.0141, 0.8297], ["H", 0.0099, 0.7692, 0.9157]]}, "definitions": "The barrier for holes is the channel's valence edge less the insulator's, and that for electrons is the insulator's conduction edge less the channel's. By our own rule, the glass's valence edge passes over one filled level for every 20 anions, which in oxides usually puts it 0.2 to 0.7 eV under the highest, and with nitrogen can put it further. Its conduction edge passes over up to as many empty levels that are spread over fewer than ten atoms.", "run_times": ["r²SCAN and HSE06 on the channel in our DFT code, 2 runs (3 to 12 atoms): 24 to 45 s each on 16 vCPUs (AMD EPYC, Intel Xeon).", "melt, quench and vibrations of the glass with PET-MAD, 6 runs (102 atoms): 1,970 to 2,601 s each on 4 vCPUs (AMD EPYC).", "r²SCAN relaxation of the glass in our DFT code, 5 runs (102 atoms): 301 to 576 s each on 16 vCPUs (AMD EPYC).", "levels of the glass in our DFT code, once with HSE06 and twice with dielectric-dependent PBE0, 5 runs (102 atoms): 281 to 441 s each on 16 vCPUs (AMD EPYC, Intel Xeon).", "r²SCAN relaxation of the glass in our DFT code, with no result: 318 s on 16 vCPUs (AMD EPYC).", "melt and quench of the film with PET-MAD, 16 runs (132 atoms): 1,771 to 2,637 s each on 4 vCPUs (AMD EPYC).", "relaxation of the sheet on the film with PET-MAD and D3, 16 runs (168 atoms): 226 to 807 s each on 4 vCPUs (AMD EPYC, Intel Xeon).", "r²SCAN+rVV10 relaxation of the stack in our DFT code, 16 runs (168 atoms): 99 to 246 s each on 16 vCPUs (AMD EPYC, Intel Xeon)."]}